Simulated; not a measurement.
{"formula": "Ta2NbAu", "space_group": "P4/mmm", "property": "orbital make-up of the electronic states", "method": {"name": "r²SCAN, with Löwdin's projections of the states", "program": "our DFT code", "known_error": "In our tests on 61 crystals, our DFT code and VASP agreed within 0.05 eV on a centre and 1 point on a share nine times in ten, but another choice of orbitals often changes a share by 10 to 60% of itself, and typically moves a centre by 0.1 eV, or by 0.3 for an early metal's d and 0.7 for a metal's p."}, "notes": ["Our DFT code projects the states on free atoms' orbitals, made orthogonal by Löwdin's method, and our own script averages over energy, so counts and shares are approximate.", "A shell's centre is the mean energy of the middle 80% of its filled states, over all its element's atoms, and its marks are the means around their 10% and 90% points. Its count includes its share of the bonds, so a formally empty shell has one too.", "Energies are from the Fermi level, and states are counted down to −12 eV, or −17 for Ta 5d and Nb 4d. A shell may have gaps between its marks, so its centre is a mean and needn't be a level. Weight in a distant band can pull a mark far out, and the centre too.", "Densities of states are of both spins, and are converged to about 5%, except beside narrow peaks and in dips. Those at the Fermi level are averaged over about 0.1 eV, so beside a steep edge they take in its tail.", "The rest of the states lies in shells that aren't named, such as most elements' outer s, or in no orbital, as between the atoms. Most metals' empty p shells aren't projected on, so their neighbours' counts and shares take in part of that weight.", "These states are calculated without spin–orbit coupling, which would split Au 5d and Ta 5d."], "structure": {"cell": {"a": 3.374, "c": 6.236}, "sites": [["Ta", "2g", 0, 0, 0.2398], ["Nb", "1c", 0.5, 0.5, 0], ["Au", "1d", 0.5, 0.5, 0.5]], "relaxed_in": "r²SCAN", "starting_structure": "a calculated one from the Alexandria database"}, "values": {"filled_shells": {"Ta 5d": {"electrons_per_atom": 4.0, "centre_eV": -2.15, "lower_mark_eV": -5.5, "upper_mark_eV": -0.4}, "Nb 4d": {"electrons_per_atom": 4.4, "centre_eV": -1.97, "lower_mark_eV": -4.2, "upper_mark_eV": -0.6}, "Au 5d": {"electrons_per_atom": 9.4, "centre_eV": -5.53, "lower_mark_eV": -6.4, "upper_mark_eV": -3.4}}, "states_at_the_fermi_level_per_eV_per_atom": 0.81, "mean_states_per_eV_per_atom_in_ranges_from_the_fermi_level": {"−1.5 to 0 eV": 1.0, "−0.3 to 0 eV": 0.81, "0 to 0.3 eV": 0.93, "0 to 1.5 eV": 0.66}, "shares_at_the_fermi_level_percent": {"Ta 5d": 59, "Nb 4d": 17, "Au 5d": 5, "the rest": 19}, "states_at_the_fermi_level_per_eV_per_atom_of_its_element": {"Ta 5d": 0.95, "Nb 4d": 0.55, "Au 5d": 0.17}}, "ground_state": {"method": "r²SCAN", "program": "our DFT code", "energy_above_hull_meV_per_atom": 67, "magnetic_order": "none"}, "notes_on_the_results": {"notes": ["Within 1.5 eV of the Fermi level the density of states, per eV and atom and averaged over about 0.1 eV, is highest (1.42) at −1.45 eV. It stays above half of that from −2.58 to +0.42 eV, which reaches beyond those 1.5 eV. Within 1.5 eV of the Fermi level it is lowest (0.42) at +0.80 eV."]}, "run_times": {"this_property": ["Our DFT code, r²SCAN single point with density of states (4 atoms, 726 k-points, 3,971-point k-mesh for the density of states): 19 s on 4 vCPUs (AMD EPYC)."]}}